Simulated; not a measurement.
{"formula": "NaCaIrH6", "space_group": "F-43m", "property": "Bader charges", "method": {"name": "r²SCAN, with Bader's analysis of the density", "program": "our DFT code", "known_error": "In our tests on over 100 crystals, our DFT code's and VASP's mean charges of an element differed by 0.01 e in the median, and by about 0.3 e at most, in perchlorates, where our DFT code's match a calculation with all the electrons."}, "notes": ["A Bader charge is not an oxidation state: in a salt it's usually smaller, and in an alloy it also counts how the atoms share the space.", "Our own script averages the atoms' charges, and gives any maximum of the density on a bond between two like atoms of a non-metal or metalloid to those atoms.", "The values leave out spin–orbit coupling.", "The remaining notes are on the crystal's structure and ground state.", "The gap in r²SCAN is typically 20 to 30% too narrow, by our tests.", "With spin–orbit coupling a gap in r²SCAN is usually too narrow, so it needn't be nearer the real one than the gap without."], "structure": {"cell": {"a": 7.175}, "sites": [["Na", "4a", 0, 0, 0], ["Ca", "4b", 0.5, 0.5, 0.5], ["Ir", "4c", 0.25, 0.25, 0.25], ["H", "24g", 0.0177, 0.25, 0.25]], "relaxed_in": "r²SCAN", "starting_structure": "a calculated one from the Materials Project"}, "values": {"mean_charges_e": {"Na": 0.85, "Ca": 1.55, "Ir": -0.07, "H": -0.39}, "mean_basin_volumes_Å3": {"Na": 8.6, "Ca": 13.2, "Ir": 19.7, "H": 8.5}}, "ground_state": {"method": "r²SCAN", "program": "our DFT code", "energy_above_hull_meV_per_atom": 0, "magnetic_order": "none"}, "run_times": {"this_property": ["Our DFT code, r²SCAN single point with Bader charges (9 atoms, 432 k-points): 7 s on 4 vCPUs (AMD EPYC)."]}}